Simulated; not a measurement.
{"formula": "OsGa2", "space_group": "Fddd", "property": "Bader charges", "method": {"name": "r²SCAN, with Bader's analysis of the density", "program": "our DFT code", "known_error": "In our tests on over 100 crystals, our DFT code's and VASP's mean charges of an element differed by 0.01 e in the median, and by about 0.3 e at most, in perchlorates, where our DFT code's match a calculation with all the electrons."}, "notes": ["A Bader charge is not an oxidation state: in a salt it's usually smaller, and in an alloy it also counts how the atoms share the space.", "Our own script averages the atoms' charges, and gives any maximum of the density on a bond between two like atoms of a non-metal or metalloid to those atoms.", "The values leave out spin–orbit coupling.", "The remaining notes are on the crystal's structure and ground state.", "In an intermetallic compound, boride, carbide or silicide of a transition metal, the gap in r²SCAN can be too wide as well as too narrow."], "caution": "The crystal's structure or ground state is in some doubt; see the notes after the results.", "structure": {"origin_choice": 2, "cell": {"a": 4.718, "b": 8.256, "c": 8.706}, "sites": [["Os", "8a", 0.125, 0.125, 0.125], ["Ga", "16f", 0.125, 0.4577, 0.125]], "relaxed_in": "r²SCAN", "starting_structure": "a calculated one from the Materials Project"}, "values": {"mean_charges_e": {"Os": -0.89, "Ga": 0.45}, "mean_basin_volumes_Å3": {"Os": 19.0, "Ga": 11.7}}, "ground_state": {"method": "r²SCAN", "program": "our DFT code", "energy_above_hull_meV_per_atom": 60, "magnetic_order": "none"}, "notes_on_the_results": {"notes": ["The remaining notes are on the crystal's structure and ground state.", "Learned potentials relaxed some other structures of this formula and put them higher, and DFT didn't calculate them, so one may still be lower."]}, "run_times": {"this_property": ["Our DFT code, r²SCAN single point with Bader charges (6 atoms, 8×8×8 k-mesh): 16 s on 4 vCPUs (AMD EPYC)."]}}